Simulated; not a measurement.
{"conductor": "Ta (bcc)", "space_group": "Im-3m (229)", "shape": "a free-standing wire along [111]", "atoms_in_the_bare_cut's_repeat": "Ta37", "nominal_diameter_nm_at_r²SCAN's_lattice": 1.73, "series": ["The wires of Ta (bcc) along [111]"], "about": "The ballistic conductance counts the channels that are open along the current, with the atoms at rest. It's the most that this perfect periodic structure could pass, with ideal contacts, and isn't a resistivity: a real line conducts far less once it's longer than a mean free path, and roughness can scatter its surface's states most.", "method": "Plane-wave PAW DFT in VASP, in r²SCAN, PBEsol, RPBE and PBEsol+SOC, at 450 eV, with the datasets Ta_pv, about 11 Å of vacuum and no dipole correction. The structure is r²SCAN's, and in PBEsol and RPBE it's scaled evenly to that method's own bulk volume, without being relaxed again. PBEsol+SOC adds spin–orbit coupling to PBEsol's converged potential, without further self-consistency. The self-consistent run, which gives the work function, has a Gaussian smearing of 0.06 eV, and k-points that span 60 Å or more. In its fixed potential we took the bands and their slopes at 66 k-points in r²SCAN, on a mesh that is 3 times as fine near the Fermi level. Our own script then continued each level linearly across its cell of that mesh, found the chemical potential at 300 K, and averaged the number of open channels over the electrons' energies. The bulk's values are calculated likewise, along the same direction. The nominal diameter and cross-section are those of a cylinder that holds the conductor's atoms at the bulk's mean volume for an atom. The excess energy is at 0 K, over as much of the bulk crystal as its atoms make. 1 fΩ m² is 10⁻¹⁵ Ω m², and one quantum is 77.5 µS.", "structure_found_by": "Of the round cuts of about this diameter through the crystal, we took the one that breaks the fewest bonds for its girth, by a count of bonds and not by DFT. It keeps r²SCAN's bulk lattice along its axis, in the shortest repeat. PBEsol relaxed all its atoms, both as cut and from a shaken start with no symmetry. The shaken one ended no lower, to within 10 meV, so r²SCAN then relaxed the other. Longer repeats and other packings weren't searched, so it needn't be the lowest form, and a real wire might reconstruct or break up. r²SCAN's relaxation has 0.1 eV of smearing, and k-points that span 40 Å or more. With those it also tried a start with parallel moments and one with mixed signs. The cell is 0.013 eV lower with moments, so it was relaxed again with them, and the other methods start from those. Each method's final run also started from larger moments, whose state is taken, with no further relaxation, if it's over 3 meV lower. Another magnetic order may be lower still.", "tests": "Our sums gave free electrons' exact conductance within 1% in one, two and three dimensions, but they can miscount at a node or a small gap, usually upwards, unless the mesh there is very fine. Several metals' bulk conductances are within about 1% of those that a second code, our DFT code, gave by another method, and CoSi's and CuAl2's within 3%. A finer mesh moved most tested bulks' by at most about 1%. In six wires, of Cu, Ru, Mo, NiAl, CoSi and NbAs, a cutoff of 600 eV, 5 Å more vacuum or denser k-points in the self-consistent run moved r²SCAN's conductance by at most 1.3%, its excess energy by 0.2% and its work function by 0.09 eV (2%). Two other settings matter more. ", "lab_check": "The conductance hasn't been checked against measurements. The work functions missed our check, on 24 clean faces of ten elements, in films of 1.5 nm or more, against Derry, Kern and Worth's recommended values (as arXiv:1902.07811 quotes them). On average r²SCAN's were 0.28 eV (5.9%) off, PBEsol's 0.20 eV (4.2%) and RPBE's 0.41 eV (8.7%), mostly too low, where our mark was 5%. Their changes between faces were 38 to 43% off, against a mark of 35%, though about 89% had the right sign.", "doubts": ["Some of these results are doubtful; see the notes after them."], "results": {"r²SCAN": {"ballistic_conductance_along": {"[111]": {"in_quanta_of_2e2_over_h": 21.3, "per_area_of_the_cross_section_per_fOhm_m2": 0.705, "the_bulk's_per_fOhm_m2": 1.71, "over_the_bulk's": 0.413, "quanta_with_the_chemical_potential_shifted_by_eV": {"-0.2": 21.4, "-0.1": 21.3, "+0.1": 19.2, "+0.2": 19.5}, "percent_in_the_up_spin": 50, "conductivity_over_the_bulk's_if_all_states_had_one_lifetime": 0.215}}, "density_of_states_at_the_chemical_potential_per_eV_and_atom_of_the_conductor": 0.946, "the_bulk's_density_of_states": 1.22, "work_function_eV": 4.38, "excess_energy_eV_per_atom": 0.699, "excess_energy_per_nominal_surface_J_m2": 2.67, "moments_in_the_atoms'_spheres_muB": {"least": -0.19, "most": 0.19, "sum": 0.0}}, "PBEsol": {"lengths_scaled_by": 0.992, "ballistic_conductance_along": {"[111]": {"in_quanta_of_2e2_over_h": 22.7, "per_area_of_the_cross_section_per_fOhm_m2": 0.764, "the_bulk's_per_fOhm_m2": 1.8, "over_the_bulk's": 0.425, "quanta_with_the_chemical_potential_shifted_by_eV": {"-0.2": 23.6, "-0.1": 24.7, "+0.1": 24.8, "+0.2": 24.8}, "conductivity_over_the_bulk's_if_all_states_had_one_lifetime": 0.238}}, "density_of_states_at_the_chemical_potential_per_eV_and_atom_of_the_conductor": 0.939, "the_bulk's_density_of_states": 1.26, "work_function_eV": 4.42, "excess_energy_eV_per_atom": 0.703, "excess_energy_per_nominal_surface_J_m2": 2.73, "moments_in_the_atoms'_spheres_muB": "none"}, "RPBE": {"lengths_scaled_by": 1.0092, "ballistic_conductance_along": {"[111]": {"in_quanta_of_2e2_over_h": 23.4, "per_area_of_the_cross_section_per_fOhm_m2": 0.76, "the_bulk's_per_fOhm_m2": 1.69, "over_the_bulk's": 0.449, "quanta_with_the_chemical_potential_shifted_by_eV": {"-0.2": 24.0, "-0.1": 25.3, "+0.1": 22.4, "+0.2": 22.0}, "conductivity_over_the_bulk's_if_all_states_had_one_lifetime": 0.26}}, "density_of_states_at_the_chemical_potential_per_eV_and_atom_of_the_conductor": 0.995, "the_bulk's_density_of_states": 1.33, "work_function_eV": 4.2, "excess_energy_eV_per_atom": 0.621, "excess_energy_per_nominal_surface_J_m2": 2.33, "moments_in_the_atoms'_spheres_muB": "none"}, "PBEsol+SOC": {"lengths_scaled_by": 0.992, "ballistic_conductance_along": {"[111]": {"in_quanta_of_2e2_over_h": 20.9, "per_area_of_the_cross_section_per_fOhm_m2": 0.705, "the_bulk's_per_fOhm_m2": 1.81, "over_the_bulk's": 0.388, "quanta_with_the_chemical_potential_shifted_by_eV": {"-0.2": 20.9, "-0.1": 21.7, "+0.1": 24.3, "+0.2": 22.8}, "conductivity_over_the_bulk's_if_all_states_had_one_lifetime": 0.198}}, "density_of_states_at_the_chemical_potential_per_eV_and_atom_of_the_conductor": 0.977, "the_bulk's_density_of_states": 1.3}}, "agreement_on_the_conductance_per_area": {"[111]": {"range_across_methods_as_percent_of_their_mean": 8, "it_is": "below the bulk's in every method"}}, "inside_the_wire": {"about": "In r²SCAN. The shares of the conductance along [111] weigh each state by its projections on the atoms' spheres, which favour d orbitals.", "a_bond_joins_atoms_of_the_ideal_cut_within_A": 3.44, "percent_of_the_bulk's_bonds_lost": 16, "mean_change_in_a_bond's_length_percent": -1.5, "widest_distance_across_between_nuclei_A": 15.7, "percent_of_atoms_that_lost_a_bond": 49, "percent_of_the_conductance_on_those": 51}, "structure_in_r²SCAN": {"repeat_A": [[2.8655, 0.0, 0.0]], "currents'_directions": {"[111]": [1.0, 0.0, 0.0]}, "atoms_A": [["Ta", 0.0, 6.8, 11.778], ["Ta", 1.917, 8.143, 14.104], ["Ta", 0.948, 9.486, 11.778], ["Ta", 1.918, 4.114, 11.778], ["Ta", 0.948, 5.457, 9.452], ["Ta", 0.948, 5.457, 14.104], ["Ta", 1.917, 8.143, 9.452], ["Ta", 0.0, 10.83, 14.104], ["Ta", 0.0, 6.8, 16.431], ["Ta", 0.0, 10.83, 9.451], ["Ta", 0.0, 2.77, 14.105], ["Ta", 0.0, 6.8, 7.125], ["Ta", 0.0, 2.77, 9.451], ["Ta", 0.936, 9.468, 16.398], ["Ta", 1.93, 12.135, 11.778], ["Ta", 0.936, 1.465, 11.778], ["Ta", 1.93, 4.132, 7.158], ["Ta", 1.93, 4.132, 16.398], ["Ta", 0.936, 9.468, 7.158], ["Ta", 1.002, 13.444, 14.06], ["Ta", 1.863, 8.146, 18.673], ["Ta", 1.863, 8.146, 4.882], ["Ta", 1.863, 0.156, 9.496], ["Ta", 1.863, 12.099, 16.391], ["Ta", 1.003, 13.444, 9.496], ["Ta", 1.003, 5.454, 18.673], ["Ta", 1.863, 12.098, 7.164], ["Ta", 1.003, 1.501, 16.391], ["Ta", 1.863, 0.156, 14.06], ["Ta", 1.003, 5.454, 4.882], ["Ta", 1.002, 1.502, 7.164], ["Ta", -0.079, 10.721, 18.569], ["Ta", 0.079, 14.642, 11.778], ["Ta", 0.079, 2.879, 18.569], ["Ta", -0.079, 10.721, 4.987], ["Ta", -0.079, -1.042, 11.778], ["Ta", 0.079, 2.879, 4.987]], "their_moments_muB": [0.0, -0.01, 0.01, -0.01, -0.01, 0.01, 0.01, 0.0, 0.0, -0.01, 0.0, 0.0, 0.01, 0.0, 0.01, -0.01, -0.01, 0.0, 0.01, 0.02, -0.01, 0.02, -0.02, -0.01, 0.02, 0.01, 0.02, 0.01, -0.02, -0.02, -0.02, 0.22, -0.21, -0.22, -0.21, 0.21, 0.21]}, "notes_on_the_results": {"doubts": ["It has moments in r²SCAN, unlike the bulk in these runs. r²SCAN tends to overestimate a metal's moments, so they may be too large or spurious.", "The methods differ by over half on the largest moment, which is part of their spread.", "Its moments gain only 13 meV, on few k-points, and weren't checked on denser ones, which removed some such gains in other wires."]}, "run_times": ["r²SCAN relaxation of a bulk crystal, in VASP, 2 runs (1 atoms): 11 to 31 s each on 16 vCPUs (AMD EPYC, Intel Xeon).", "r²SCAN bands of a bulk crystal, in VASP (1 atoms): 319 s on 16 vCPUs (Intel Xeon).", "PBEsol relaxation of a bulk crystal, in VASP, 2 runs (1 atoms): 5 to 12 s each on 16 vCPUs (AMD EPYC, Intel Xeon).", "PBEsol bands of a bulk crystal, in VASP (1 atoms): 77 s on 16 vCPUs (AMD EPYC).", "RPBE relaxation of a bulk crystal, in VASP, 2 runs (1 atoms): 8 to 14 s each on 16 vCPUs (AMD EPYC).", "RPBE bands of a bulk crystal, in VASP (1 atoms): 88 s on 16 vCPUs (AMD EPYC).", "PBEsol bands with spin–orbit coupling of a bulk crystal, in VASP (1 atoms): 309 s on 16 vCPUs (Intel Xeon).", "PBEsol relaxation of a wire, in VASP, 2 runs (37 atoms): 1,788 to 3,581 s each on 32 vCPUs (Intel Xeon).", "r²SCAN relaxation of a wire, in VASP, 2 runs (37 atoms): 2,597 to 3,135 s each on 32 vCPUs (Intel Xeon).", "r²SCAN single point of a wire, in VASP, 3 runs (37 atoms): 2,228 to 4,422 s each on 32 vCPUs (AMD EPYC, Intel Xeon).", "r²SCAN bands of a wire, in VASP (37 atoms): 13,395 s on 32 vCPUs (AMD EPYC).", "r²SCAN single point of a bulk crystal, in VASP (1 atoms): 55 s on 16 vCPUs (AMD EPYC).", "PBEsol bands of a wire, in VASP (37 atoms): 10,911 s on 32 vCPUs (Intel Xeon).", "PBEsol single point of a wire, in VASP (37 atoms): 2,313 s on 32 vCPUs (Intel Xeon).", "PBEsol single point of a bulk crystal, in VASP (1 atoms): 21 s on 16 vCPUs (AMD EPYC).", "RPBE bands of a wire, in VASP (37 atoms): 10,515 s on 32 vCPUs (AMD EPYC).", "RPBE single point of a wire, in VASP (37 atoms): 1,698 s on 32 vCPUs (AMD EPYC).", "RPBE single point of a bulk crystal, in VASP (1 atoms): 16 s on 16 vCPUs (AMD EPYC).", "PBEsol bands with spin–orbit coupling of a wire, in VASP (37 atoms): 20,486 s on 32 vCPUs (Intel Xeon)."]}